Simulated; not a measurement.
{"title": "On fluorinated rutile SnO₂(110), with 9.3 F per nm², one Sn atom takes 3 CF₃COO in exchange for the surface's halide", "sort": "ligand exchange", "process": "A model of a step in thermal atomic layer etching. Materials and reagents are varied systematically, so this pair needn't be a known or workable etch.", "surface": "fluorinated rutile SnO₂(110), with 9.3 F per nm². The reacting atom is one of the top Sn atoms, chosen for its bonds to F. It starts with 5 O and 1 F as neighbours, of which 1 F is terminal.", "notation": "Each energy is that of its equation's right side less the left, so it's negative where energy is released. What isn't in square brackets is a gas.", "series": [{"series": "On fluorides and fluorinated surfaces, a metal atom takes 3 CF₃COO in exchange for the surface's halide", "what_changes": "the surface", "here": "fluorinated rutile SnO₂(110), with 9.3 F per nm²"}, {"series": "On fluorinated rutile SnO₂(110), with 9.3 F per nm², one Sn atom takes 3 of an anionic ligand in exchange for the surface's halide", "what_changes": "the ligand", "here": "CF₃COO"}, {"series": "On fluorinated rutile SnO₂(110), with 9.3 F per nm², one Sn atom takes one CF₃COO after another", "what_changes": "their number", "here": 3}], "method": {"slab": "The slab was cut from the bulk crystal, with 4 trilayers, of which the lowest 2 are held. Some of the top layer's O were each exchanged for two F, at places that were sought with the learned potential PET-MAD and ranked in r²SCAN+rVV10. Its back has the same ending, which is held too. For this record DFT relaxed all but the 78 held atoms of the slab's 156 (Sn₄₈O₈₄F₂₄), in a periodic cell of 11.71 by 11.71 Å at 70° (1.29 nm²) that is 35 Å high.", "dft": "Plane-wave PAW DFT in our DFT code, with a cutoff of 570 eV (around which the plane waves fade out), the Γ point alone, Gaussian smearing of 0.02 eV and a dipole correction. Each gas is one molecule in a box, at the same cutoff. Structures were converged on r²SCAN+rVV10's own forces, to 0.03 eV/Å unless a doubt says otherwise, by our optimiser, in which a learned potential only chooses the next point. Each energy is then a single point with a search for lower electronic states, magnetic ones included. The values in HSE06-D3(BJ), rev-vdW-DF2, RPBE and ωB97M-V are such single points on r²SCAN+rVV10's structures, and not those methods' own minima or saddles. RPBE has no dispersion term, so can put a state that dispersion binds, as it does a large adsorbed molecule, far too high.", "search": "Each changed surface was searched with the potential PET-MAD-S 1.6, learned from r²SCAN without spin, with D3(BJ) added, in 432 to 768 relaxations from random starts, short hot dynamics, ligands placed anew and hops of anions. Only forms in which every ligand is whole and bonded to the reacting atom, and no other metal atom has moved by over 1.6 Å, were counted. Those counts include a deeper search, from new starts and with more moves of anions, for the surface with 2 CF₃COO on its Sn atom and 2 F fewer, the surface with 3 CF₃COO on its Sn atom and 3 F fewer and the surface without its Sn atom and 4 F. For the surface with 2 CF₃COO on its Sn atom and 2 F fewer, DFT also relaxed a form that was found from another start. The vacancy was also searched without the limit on moves, which gained 0.1 eV at most. More starts were then made from these states' forms and their relatives' (with other ligands, or more or fewer, on this slab or a like one), and most were first relaxed and ranked with a second learned potential. Such a start led DFT to the given form of [the surface with 2 CF₃COO on its Sn atom and 2 F fewer]. This record's counts and times leave out that ranking, and the starts that weren't kept. Molecules' shapes and spins were searched with the learned potential OrbMol-v2. DFT relaxed the lowest one or few of each, and its own lowest is given. A lower form may exist."}, "known_errors": ["This sort missed our check against the temperatures at which chlorosilanes and TiCl₄ begin to etch fluoride powders, which tests only an order. Over 17 cases, the energy of an atom's whole removal from one flat face in r²SCAN+rVV10 put 28 of 38 like pairs (74%) in the measured order, where the mark was 75% and chance gives 50%. Those cases rest on seven slabs, and no other ligand or sort of surface was tested.", "A search with twice the effort and another seed led DFT to a form of one of the changed surfaces over 0.1 eV lower in 11 of 46 repeated cases (by up to 1.33 eV). Those repeats were made without any deeper search. On halides, slabs with 1.5 to 2.1 times the atoms changed 12 cases' energies by 0.076 eV on average (2.1% of their mean size), and by at most 0.22. VASP, on the same structures and where it found the same total moments, changed 26 cases' energies by 0.035 eV on average (1.3% of their mean size), and by at most 0.18. A finer k-mesh changed 24 cases' energies by 0.007 eV on average (0.2% of their mean size), and by at most 0.08.", "With two or more ligands on the atom, one search alone can miss a far lower form. ", "Molecules and crystals passed our check of the changes between like cases, against measured or tabulated enthalpies, which include the vibrations that these energies lack. r²SCAN+rVV10's mean errors, with their shares of the enthalpies' mean size, were 0.17 eV (5%) for 19 sublimations of halides, 0.10 eV (9%) for 13 gaseous dimers and adducts, 0.31 eV (33%) for 9 gas reactions that each exchange two to four F for Cl (half of it from InF₃ alone) and 0.33 eV (35%) for 4 reactions that form gaseous acetylacetonates. In the first two groups its values mostly lie above the enthalpies. On r²SCAN+rVV10's structures the four shares were 4, 8, 50 and 52% in HSE06-D3(BJ); 11, 10, 39 and 46% in rev-vdW-DF2; 43, 42, 41 and 53% in RPBE; 4, 5, 35 and 24% in ωB97M-V.", "Energies are electronic ones, extrapolated to no smearing, with no zero-point, thermal or entropy terms and no spin–orbit coupling. They hold for this slab and coverage, and the slab's size wasn't varied for this case.", "These are differences between minima. No barrier was calculated, nor any decomposition of the ligands, and each gas is the one written molecule, though some would condense or form larger ones."], "doubts": ["Binding on this face changes with the number of layers. On the bare slab, split water is bound about 0.1 eV (6%) more weakly than with five or six."], "values": [{"quantity": "energy to take up the last ligand from its acid", "definition": "[the surface with 2 CF₃COO on its Sn atom and 2 F fewer] + CF₃COOH → [the surface with 3 CF₃COO on its Sn atom and 3 F fewer] + HF", "eV": {"r²SCAN+rVV10": 0.22, "HSE06-D3(BJ)": 0.46, "rev-vdW-DF2": 0.11, "RPBE": 0.94}, "agreement": "The 3 methods with dispersion agree on the sign, and span 0.35 eV, or 159% of r²SCAN+rVV10's value. RPBE, without dispersion, has the same sign as r²SCAN+rVV10."}, {"quantity": "energy for the atom to leave with its ligands", "definition": "[the surface with 3 CF₃COO on its Sn atom and 3 F fewer] → [the surface without its Sn atom and 4 F] + SnF(CF₃COO)₃", "eV": {"r²SCAN+rVV10": 4.71, "HSE06-D3(BJ)": 4.43, "rev-vdW-DF2": 3.7, "RPBE": 0.77}, "agreement": "The 3 methods with dispersion agree on the sign, and span 1.01 eV, or 21% of r²SCAN+rVV10's value. RPBE, without dispersion, has the same sign as r²SCAN+rVV10."}, {"quantity": "energy for the atom to leave as its plain halide", "definition": "[the starting surface] → [the surface without its Sn atom and 4 F] + SnF₄", "eV": {"r²SCAN+rVV10": 5.96, "HSE06-D3(BJ)": 5.73, "rev-vdW-DF2": 4.69, "RPBE": 2.67, "ωB97M-V": 5.98}, "agreement": "The 4 methods with dispersion agree on the sign, and span 1.29 eV, or 22% of r²SCAN+rVV10's value. RPBE, without dispersion, has the same sign as r²SCAN+rVV10."}, {"quantity": "energy of the whole removal from this site", "definition": "[the starting surface] + 3 CF₃COOH → [the surface without its Sn atom and 4 F] + SnF(CF₃COO)₃ + 3 HF", "eV": {"r²SCAN+rVV10": 5.58, "HSE06-D3(BJ)": 5.55, "rev-vdW-DF2": 4.46, "RPBE": 2.99, "ωB97M-V": 5.74}, "agreement": "The 4 methods with dispersion agree on the sign, and span 1.28 eV, or 23% of r²SCAN+rVV10's value. RPBE, without dispersion, has the same sign as r²SCAN+rVV10."}], "notes": ["In the search for the surface with 2 CF₃COO on its Sn atom and 2 F fewer, the learned potential met a form 2.20 eV below the given one, in which a ligand broke up or bonded to another atom than a metal's, and which DFT didn't calculate. That form was passed over, so the state may be metastable.", "With 2 CF₃COO, 2 of the surface's own O have changed site. That state's energy includes this, on which the methods can differ much.", "In the search for the surface with 3 CF₃COO on its Sn atom and 3 F fewer, the learned potential met a form 0.73 eV below its own lowest, in which a ligand was no longer bonded to the reacting atom, and which DFT didn't calculate. That form was passed over, so the state may be metastable."], "states": {"about": "All of these are r²SCAN+rVV10's, unless a key names another method. An atom's number is its place in the cell, and a bonded neighbour is any atom within about 1.3 times the sum of the covalent radii. A slab's gap and edges are those of the whole thin slab at its k-points, surface states and underside included, so they aren't the material's own. Where a molecule has no bound empty level, its LUMO is a state of its box. The dipole is the whole cell's, and is positive where its positive end is on top. Numbers differ from state to state. Positions are those of the reacting atom, its ligands and their bonded neighbours, or of the atoms around a vacancy, with the vacuum along +z.", "each": [{"state": "the starting surface", "formula": "Sn₄₈O₈₄F₂₄", "bonded_neighbours_Å": {"Sn139": "F151 1.90, O109 2.09, O123 2.09, O131 2.09, O127 2.09, O121 2.09"}, "bonds_that_tie_it_to_the_surface_Å": {"Sn139": [2.09, 2.09, 2.09, 2.09, 2.09]}, "bader_charges_e": {"Sn139": 2.65}, "gap_eV": {"r²SCAN+rVV10": 2.17, "HSE06-D3(BJ)": 3.29}, "band_edges_from_the_vacuum_eV": {"r²SCAN+rVV10": {"highest_filled": -9.93, "lowest_empty": -7.76}, "HSE06-D3(BJ)": {"highest_filled": -10.93, "lowest_empty": -7.64}}, "dipole_e_Å": -0.01, "positions_Å": "O109 7.16 0.92 16.07; O121 9.24 0.74 18.04; O123 6.62 -1.09 18.04; O127 5.08 1.10 18.04; O131 7.70 2.94 18.04; Sn139 7.16 0.92 18.15; F151 7.16 0.92 20.05"}, {"state": "the surface with 2 CF₃COO on its Sn atom and 2 F fewer", "formula": "Sn₄₈C₄O₈₈F₂₈", "other_starts_relaxed_by_dft_lie_higher_by_eV": [0.07, 0.17, 1.19, 1.2, 1.31, 1.57], "bonded_neighbours_Å": {"Sn139": "F149 1.90, O123 2.05, O131 2.10, O127 2.10, O162 2.12, O155 2.12"}, "bonds_that_tie_it_to_the_surface_Å": {"Sn139": [2.05, 2.1, 2.1]}, "ligands'_bonds_to_metal_atoms_Å": ["CF₃COO: O155–Sn139 2.12, O161–Sn144 2.10", "CF₃COO: O162–Sn139 2.12, O168–Sn140 2.10"], "rise_from_its_starting_place_Å": 1.41, "bader_charges_e": {"Sn139": 2.65, "O155": -1.22, "O161": -1.24, "O162": -1.22, "O168": -1.24, "sum over the ligands": -1.31}, "gap_eV": {"r²SCAN+rVV10": 1.87, "HSE06-D3(BJ)": 2.93}, "dipole_e_Å": 0.91}, {"state": "the surface with 3 CF₃COO on its Sn atom and 3 F fewer", "formula": "Sn₄₈C₆O₉₀F₃₀", "other_starts_relaxed_by_dft_lie_higher_by_eV": [1.69, 1.69, 1.91], "bonded_neighbours_Å": {"Sn139": "O168 2.08, O131 2.18, O123 2.19, O121 2.19, O127 2.20, O167 2.21, O160 2.29"}, "bonds_that_tie_it_to_the_surface_Å": {"Sn139": [2.18, 2.19, 2.19, 2.2]}, "ligands'_bonds_to_metal_atoms_Å": ["CF₃COO: O154–Sn140 2.07, O160–Sn139 2.29", "CF₃COO: O161–Sn144 2.07, O167–Sn139 2.21", "CF₃COO: O168–Sn139 2.08"], "rise_from_its_starting_place_Å": 0.86, "bader_charges_e": {"Sn139": 2.59, "O154": -1.23, "O160": -1.21, "O161": -1.22, "O167": -1.23, "O168": -1.22, "O174": -1.2, "sum over the ligands": -1.97}, "gap_eV": {"r²SCAN+rVV10": 0.94, "HSE06-D3(BJ)": 1.94}, "band_edges_from_the_vacuum_eV": {"r²SCAN+rVV10": {"highest_filled": -8.19, "lowest_empty": -7.25}, "HSE06-D3(BJ)": {"highest_filled": -9.13, "lowest_empty": -7.18}}, "dipole_e_Å": 0.4, "positions_Å": "O121 9.17 0.71 18.16; O123 6.67 -1.03 18.09; O127 5.13 1.09 18.19; O131 7.68 2.87 18.30; Sn139 7.16 0.88 19.02; Sn140 4.58 -0.89 18.07; Sn144 9.74 2.72 18.09; O154 4.58 -1.07 20.14; C155 5.61 -1.09 20.88; C156 5.37 -1.80 22.24; F157 4.25 -1.36 22.80; F158 6.38 -1.61 23.07; F159 5.24 -3.12 22.00; O160 6.74 -0.67 20.64; O161 9.96 2.78 20.15; C162 9.37 2.00 20.95; C163 9.81 2.16 22.43; F164 8.85 1.74 23.25; F165 10.90 1.40 22.61; F166 10.11 3.42 22.71; O167 8.57 1.08 20.70; O168 6.03 1.76 20.53; C169 6.34 2.73 21.34; C170 5.29 2.79 22.48; F171 5.27 1.63 23.15; F172 4.06 2.99 21.96; F173 5.55 3.77 23.33; O174 7.26 3.51 21.28"}, {"state": "CF₃COOH", "formula": "C₂HO₂F₃", "bonded_neighbours_Å": {"H1": "O2 0.97"}, "bader_charges_e": {"H1": 0.61, "O8": -1.18}}, {"state": "HF", "formula": "HF", "bonded_neighbours_Å": {"H1": "F2 0.92"}, "bader_charges_e": {"H1": 0.72, "F2": -0.72}}, {"state": "the surface without its Sn atom and 4 F", "formula": "Sn₄₇O₈₄F₂₀", "other_starts_relaxed_by_dft_lie_higher_by_eV": [0.21, 0.46], "bonded_neighbours_Å": {"O109": "Sn85 1.97, Sn90 1.98", "O121": "Sn135 1.94, Sn143 1.95", "O131": "Sn136 1.94, Sn143 1.95", "O123": "Sn139 1.95, Sn133 1.95", "O127": "Sn139 1.95, Sn134 1.95", "Sn139": "O123 1.95, O127 1.95, O110 2.01, O126 2.16, O129 2.16", "Sn143": "O131 1.95, O121 1.95, O111 2.01, O122 2.11, O132 2.11", "Sn133": "O123 1.95, O128 2.04, O117 2.05, O115 2.06, F144 2.09, F149 2.15"}, "gap_eV": {"r²SCAN+rVV10": 1.68, "HSE06-D3(BJ)": 2.74}, "dipole_e_Å": 1.01, "positions_Å": "O109 7.17 0.92 16.01; O121 9.44 0.78 18.42; O123 6.51 -1.29 18.44; O127 4.86 1.07 18.44; O131 7.81 3.11 18.42; Sn133 7.75 -2.73 18.02; Sn139 4.66 -0.83 18.03; Sn143 9.67 2.67 18.02"}, {"state": "SnF(CF₃COO)₃", "formula": "SnC₆O₆F₁₀", "bonded_neighbours_Å": {"Sn1": "F2 1.89, O23 2.15, O9 2.16, O10 2.16, O17 2.21, O16 2.24, O3 2.24, C18 2.51, C11 2.53, C4 2.53"}, "bader_charges_e": {"Sn1": 2.58, "F2": -0.7, "O3": -1.19, "O9": -1.19, "O10": -1.19, "O16": -1.19, "O17": -1.18, "O23": -1.19}, "homo_lumo_gap_eV": {"r²SCAN+rVV10": 5.66, "HSE06-D3(BJ)": 6.85}, "positions_Å": "Sn1 10.90 10.89 8.48; F2 10.75 12.49 7.48; O3 8.67 10.76 8.66; C4 8.77 11.24 9.81; C5 7.53 11.45 10.69; F6 6.42 11.35 9.98; F7 7.53 10.52 11.65; F8 7.57 12.65 11.26; O9 9.91 11.53 10.28; O10 12.66 11.38 9.63; C11 13.41 10.98 8.70; C12 14.94 11.01 8.92; F13 15.29 9.88 9.56; F14 15.29 12.05 9.66; F15 15.58 11.06 7.76; O16 12.94 10.52 7.64; O17 10.45 9.31 6.99; C18 10.62 8.47 7.90; C19 10.47 6.96 7.62; F20 9.51 6.47 8.40; F21 10.16 6.74 6.35; F22 11.62 6.34 7.90; O23 10.92 8.82 9.08"}, {"state": "SnF₄", "formula": "SnF₄", "bonded_neighbours_Å": {"Sn1": "F5 1.88, F4 1.88, F2 1.88, F3 1.88"}, "bader_charges_e": {"Sn1": 2.72, "F5": -0.68}}]}, "run_times": ["r²SCAN+rVV10 relaxation in our DFT code, with the learned potential PET-MAD choosing the steps, 17 runs (151 to 174 atoms): 72 to 491 s each on 16 vCPUs (AMD EPYC, AMD EPYC 9755, Intel Xeon).", "r²SCAN+rVV10 single point in our DFT code, with a search for lower electronic states, 17 runs (151 to 174 atoms): 98 to 418 s each on 16 vCPUs (AMD EPYC, AMD EPYC 9755, Intel Xeon).", "search for low forms with the learned potential PET-MAD and D3(BJ), 9 runs (151 to 174 atoms): 1,591 to 5,797 s each on 16 vCPUs (AMD EPYC, Intel Xeon).", "search for low forms with the learned potential PET-MAD and D3(BJ) (156 atoms): 2,001 s on 32 vCPUs (Intel Xeon).", "rev-vdW-DF2 single point in our DFT code, with a search for lower electronic states, 5 runs (151 to 174 atoms): 67 to 197 s each on 16 vCPUs (AMD EPYC, AMD EPYC 9755, Intel Xeon).", "RPBE single point in our DFT code, with a search for lower electronic states, 5 runs (151 to 174 atoms): 55 to 135 s each on 16 vCPUs (AMD EPYC, AMD EPYC 9755, Intel Xeon).", "HSE06-D3(BJ) single point in our DFT code, with a search for lower electronic states (156 atoms): 15 s on one H200.", "ωB97M-V single point in our DFT code, with a search for lower electronic states (156 atoms): 35 s on one H200.", "HSE06-D3(BJ) single point in our DFT code, with a search for lower electronic states, 2 runs (168 to 174 atoms): 21 to 22 s each on one H100.", "ωB97M-V single point in our DFT code, with a search for lower electronic states (168 atoms): 45 s on one H100.", "search for a molecule's low forms with the learned potential OrbMol-v2, 4 runs (2 to 23 atoms): 13 to 78 s each on 8 vCPUs (AMD EPYC, Intel Xeon).", "r²SCAN+rVV10 relaxation of a molecule in our DFT code, with the learned potential OrbMol-v2 choosing the steps, 4 runs (2 to 23 atoms): 12 to 82 s each on 16 vCPUs (AMD EPYC, Intel Xeon).", "r²SCAN+rVV10 single point of a molecule in our DFT code, with a search for lower electronic states, 3 runs (2 to 8 atoms): 32 to 38 s each on 8 vCPUs (AMD EPYC).", "rev-vdW-DF2 single point of a molecule in our DFT code, with a search for lower electronic states, 3 runs (2 to 8 atoms): 18 to 27 s each on 8 vCPUs (AMD EPYC).", "RPBE single point of a molecule in our DFT code, with a search for lower electronic states, 3 runs (2 to 8 atoms): 9 to 14 s each on 8 vCPUs (AMD EPYC).", "HSE06-D3(BJ) single point of a molecule in our DFT code, with a search for lower electronic states, 2 runs (5 to 8 atoms): 10 to 15 s each on one H200.", "ωB97M-V single point of a molecule in our DFT code, with a search for lower electronic states, 2 runs (5 to 8 atoms): 13 to 19 s each on one H200.", "HSE06-D3(BJ) single point of a molecule in our DFT code, with a search for lower electronic states (2 atoms): 19 s on 8 vCPUs (AMD EPYC).", "ωB97M-V single point of a molecule in our DFT code, with a search for lower electronic states (2 atoms): 66 s on 8 vCPUs (AMD EPYC).", "HSE06-D3(BJ) single point in our DFT code, with a search for lower electronic states, 2 runs (151 atoms): 732 to 964 s each on 16 vCPUs (AMD EPYC, Intel Xeon).", "ωB97M-V single point in our DFT code, with a search for lower electronic states, 2 runs (151 atoms): 1,204 to 1,850 s each on 16 vCPUs (AMD EPYC, Intel Xeon).", "r²SCAN+rVV10 single point of a molecule in our DFT code, with a search for lower electronic states (23 atoms): 59 s on 16 vCPUs (AMD EPYC).", "rev-vdW-DF2 single point of a molecule in our DFT code, with a search for lower electronic states (23 atoms): 33 s on 16 vCPUs (AMD EPYC).", "RPBE single point of a molecule in our DFT code, with a search for lower electronic states (23 atoms): 27 s on 16 vCPUs (Intel Xeon).", "HSE06-D3(BJ) single point of a molecule in our DFT code, with a search for lower electronic states (23 atoms): 13 s on one H100.", "ωB97M-V single point of a molecule in our DFT code, with a search for lower electronic states (23 atoms): 26 s on one H100."]}